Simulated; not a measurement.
{"reaction": "Ir(dmap)3 + H2O → Ir(OH)(dmap)2 + Hdmap", "what": "Exchange of dmap in tris(1-dimethylamino-2-propoxo)iridium with H2O, in the gas", "ligands": {"dmap": "1-dimethylamino-2-propoxo", "OH": "hydroxo"}, "about": "Each species is calculated as one uncharged molecule in vacuum, in its lowest form found, whatever its form in a real solid, liquid or vapour. Molecules are chosen to fill series, and some have never been made.", "series": ["Exchange of dmap in M(dmap)3 with H2O, in the gas", "Exchange of X in IrX3 with H2O, in the gas"], "method": {"program": "The DFT code, in Gaussian basis sets, with all electrons and scalar relativity (X2C).", "structures": "Shapes, conformers and spins were searched with the learned potential OrbMol-v2. The lowest few of each spin were then relaxed in PBE0-D3(BJ), which also gave the harmonic vibrations. That used x2c-TZVPPall on C and H, and the energies' basis on other atoms.", "energies": "Single points on those structures, each with a search for lower electronic states, in x2c-TZVPPall (quadruple zeta from K on) with added diffuse functions, and with no counterpoise correction. Open shells are unrestricted, and so is a singlet where that lowers it. Each species has the spin that is lowest in ωB97M-V, which is the main method. ωB97M(2) is a double hybrid. Its second-order term can fail badly for a partly filled d shell, above all in the first row.", "thermal_terms": "An ideal gas at 1 bar, of rigid rotors with PBE0-D3(BJ)'s unscaled harmonic vibrations. The entropy of modes under about 100 cm⁻¹ is damped by Grimme's formula. Only one conformer counts, so entropies and free energies of floppy molecules are rough. All the methods share these terms, and the spin–orbit shift.", "charges_and_bond_orders": "Intrinsic charges and spin populations come from the DFT code's own form of intrinsic atomic orbitals, and bond orders are Wiberg–Mayer indices in similar orbitals.", "spin_orbit_coupling": "Its shift is that of self-consistent two-component PBE0, in a triple-zeta basis with spin–orbit core potentials on heavy atoms. A light degenerate radical has its first-order lowering instead, and a free F, Cl or Br atom has its hydride's shift plus that lowering (an atom's from the DFT code's built-in PBE atom)."}, "check_against_measurements": "This reaction counts as unchecked, as the check had too few cases like it. On 30 measured exchange enthalpies (nearly all the mean, per ligand, of replacing all of a centre's halides, methyls or hydrides with HF or water), ωB97M-V is off by a mean of 5 kJ/mol (11%), and passes the marks that were set beforehand.", "check_of_the_search": "Of 139 random reactions that were searched again, with 2.5 times the effort and other random starts, 0 of 263 species and 2 of 32 saddles came out over 4 kJ/mol lower. The largest fall in a barrier was 41 kJ/mol (13%). The reaction enthalpies moved by a mean of 0.1 kJ/mol (0.04%). That leaves out 1 whose repeat hadn't ended.", "products_less_reactants": {"enthalpy_at_298_K_kJ_per_mol": {"ωB97M-V": 64.0, "PBE0-D3(BJ)": 48.2, "r²SCAN-D4": 41.4, "ωB97M(2)": 64.9}, "agreement": "The 4 values agree on its sign. They span 24 kJ/mol, or 37% of ωB97M-V's.", "its_parts_kJ_per_mol": {"ωB97M-V electronic energy": 64.3, "spin–orbit shift": -0.2, "PBE0-D3(BJ) zero-point energy": 1.9, "heating to 298 K": -1.9}, "PBE0-D3(BJ)_entropy_at_298_K_J_per_mol_K": 90, "ωB97M-V_Gibbs_energy_at_1_bar_kJ_per_mol": {"298 K": 37, "500 K": 20, "700 K": 4}, "D3(BJ)_dispersion's_part_of_PBE0's_value_kJ_per_mol": 43.3}, "barrier": {"path": "One step, in the reactant's spin, in which one molecule of the co-reactant binds to the centre, and passes a hydrogen to the leaving ligand's donor atom. No other mechanism was searched, and one may be faster. Any complex of the two reactants isn't calculated here. Where a Lewis acid meets a base such as NH3 or H2O, the barrier from their complex can be higher by 100 kJ/mol or more.", "search": "It's the lowest found in 32 tries with the learned potential OrbMol-v2, refined in PBE0-D3(BJ). Only the potential's own saddle, which lies close by, was followed downhill to both sides.", "check_against_measurements": "This kind of step is unchecked, as the check had no such case. A check on 9 measured activation energies (of β-hydride elimination from alkyls of B, Al and Ga, and of the decay of SiH4, Si2H6 and GeH4) missed its marks, as only 5 gave a saddle in PBE0. With ωB97M-V added for such saddles, 9 of the same cases give one, and ωB97M-V is off by a mean of 10 kJ/mol (6.3%), and most on Si2H6, whose saddle lies under its products. Its changes between like molecules are 83% off, and too few are clear for a verdict.", "notes": ["In enthalpy the saddle lies below the separate products, so parting those takes more than this barrier."], "from_the_separate_reactants_to_the_saddle_without_tunnelling": {"enthalpy_at_298_K_kJ_per_mol": {"ωB97M-V": 6.0, "PBE0-D3(BJ)": 0.0, "r²SCAN-D4": -4.0, "ωB97M(2)": 14.4}, "agreement": "The 4 values disagree on its sign. They span 18 kJ/mol, or 305% of ωB97M-V's.", "its_parts_kJ_per_mol": {"ωB97M-V electronic energy": 13.0, "spin–orbit shift": -0.1, "PBE0-D3(BJ) zero-point energy": -3.5, "heating to 298 K": -3.4}, "PBE0-D3(BJ)_entropy_at_298_K_J_per_mol_K": -131, "ωB97M-V_Gibbs_energy_at_1_bar_kJ_per_mol": {"298 K": 45, "500 K": 75, "700 K": 106}, "D3(BJ)_dispersion's_part_of_PBE0's_value_kJ_per_mol": 3.9}, "saddle_in_PBE0-D3(BJ)": {"imaginary_wavenumber_cm⁻¹": 783, "breaking": [{"bond": "O–H", "length_Å": 1.175, "order": 0.46}, {"bond": "Ir–O", "length_Å": 2.117, "order": 0.35}], "forming": [{"bond": "O–H", "length_Å": 1.26, "order": 0.39}, {"bond": "Ir–O", "length_Å": 2.076, "order": 0.41}], "moving_hydrogen's_intrinsic_charge_e": 0.35, "centre's_intrinsic_charge_e": 1.07, "atoms_Å": "Ir 0.000 0.000 0.000; O -1.302 1.173 -0.944; C -0.638 2.299 -1.410; C -1.629 3.310 -1.949; C 0.133 2.861 -0.236; N 1.043 1.819 0.341; C 1.230 2.144 1.763; C 2.346 1.921 -0.335; H 0.071 2.031 -2.211; H -1.128 4.195 -2.348; H -2.212 2.854 -2.750; H -2.322 3.620 -1.163; H -0.590 3.124 0.538; H 0.725 3.751 -0.475; H 2.062 1.574 2.166; H 0.332 1.895 2.327; H 1.463 3.210 1.871; H 2.763 2.920 -0.172; H 2.226 1.714 -1.394; H 3.026 1.178 0.077; O -1.396 -0.144 1.586; C -2.369 0.828 1.908; C -3.715 0.479 1.301; C -2.458 0.931 3.424; N -1.334 1.633 4.017; C -1.505 3.064 3.944; C -1.084 1.216 5.375; H -2.061 1.794 1.494; H -4.058 -0.496 1.656; H -3.631 0.454 0.214; H -4.468 1.224 1.566; H -3.412 1.406 3.715; H -2.476 -0.090 3.811; H -0.608 3.568 4.308; H -2.364 3.417 4.542; H -1.670 3.377 2.911; H -1.928 1.433 6.054; H -0.893 0.142 5.403; H -0.203 1.730 5.765; O 1.146 -0.261 -1.622; C 1.685 -1.536 -1.584; C 2.706 -1.702 -2.692; C 2.321 -1.753 -0.219; N 1.322 -1.482 0.846; C 1.995 -1.097 2.087; C 0.572 -2.717 1.136; H 0.898 -2.301 -1.721; H 2.234 -1.496 -3.653; H 3.528 -0.993 -2.560; H 3.116 -2.715 -2.717; H 3.134 -1.032 -0.109; H 2.735 -2.760 -0.090; H 1.247 -0.793 2.817; H 2.671 -0.268 1.893; H 2.581 -1.934 2.485; H 0.099 -3.086 0.233; H -0.203 -2.495 1.867; H 1.254 -3.473 1.539; O -1.431 -1.469 -0.319; H -1.744 -0.964 0.695; H -1.954 -1.057 -1.015"}}, "rates": {"method": "Transition-state theory for this one path, with no tunnelling or recrossing, for a free precursor molecule in 100 Pa of the co-reactant. It's capped where the step or its reverse would outrun the collisions of hard spheres 5 Å across. Where the two bind by over about 90 kJ/mol, most of the precursor can be held as their complex, and reacts more slowly than this. It's the forward rate alone, in the high-pressure limit, so a small molecule at a reactor's pressure can be far slower, and a surface far faster. The rates aren't checked against measurements, and an error of 10 kJ/mol changes one 8-fold at 300 °C. The methods share their entropies, whose error can be tenfold too, and isn't in the spread.", "200 °C": {"log10_of_the_rate_per_s": {"ωB97M-V": 2.2, "PBE0-D3(BJ)": 2.8, "r²SCAN-D4": 3.3, "ωB97M(2)": 1.2}, "spread_across_methods_in_powers_of_ten": 2.0, "in_ωB97M-V": {"set_by": "the saddle", "ΔH_kJ_per_mol": 6, "log10_of_the_prefactor_of_exp(−ΔH/RT)_per_s": 2.8}}, "300 °C": {"log10_of_the_rate_per_s": {"ωB97M-V": 2.2, "PBE0-D3(BJ)": 2.8, "r²SCAN-D4": 3.2, "ωB97M(2)": 1.5}, "spread_across_methods_in_powers_of_ten": 1.7, "in_ωB97M-V": {"set_by": "the saddle", "ΔH_kJ_per_mol": 6, "log10_of_the_prefactor_of_exp(−ΔH/RT)_per_s": 2.8}}, "400 °C": {"log10_of_the_rate_per_s": {"ωB97M-V": 2.3, "PBE0-D3(BJ)": 2.7, "r²SCAN-D4": 3.1, "ωB97M(2)": 1.6}, "spread_across_methods_in_powers_of_ten": 1.4, "in_ωB97M-V": {"set_by": "the saddle", "ΔH_kJ_per_mol": 7, "log10_of_the_prefactor_of_exp(−ΔH/RT)_per_s": 2.8}}}, "species": [{"species": "Ir(dmap)3", "name": "tris(1-dimethylamino-2-propoxo)iridium", "formula": "C15H36IrN3O3", "spin": "singlet", "spins_tried": ["singlet", "triplet", "quintet"], "starts_relaxed": {"by the learned potential": 46, "by DFT, until clearly higher": 6}, "in_PBE0-D3(BJ)": {"bonds_to_the_centre": [{"ligand": "dmap", "count": 3, "binds": "by 2 of its 2 possible donor atoms", "distances_Å": {"Ir–O": 1.994, "Ir–N": 2.215}, "sum_of_those_bonds'_orders": 0.9, "ligand's_intrinsic_charge_e": -0.34}], "angles_degrees": {"N–Ir–N": [102], "N–Ir–O": [81, 86, 170], "O–Ir–O": [90]}, "centre's_charge_e": {"intrinsic": 1.03, "Bader": 1.3}, "dipole_moment_D": 6.95, "highest_filled_level_eV": -4.51, "orbital_gap_eV": 4.08, "zero_point_energy_kJ_per_mol": 1373.7, "entropy_at_298_K_J_per_mol_K": 674, "strongest_harmonic_infrared_bands_[cm⁻¹,km/mol]": [[659, 172], [3018, 214], [3030, 341], [3039, 161], [3133, 161]], "atoms_Å": "Ir 0.000 0.000 0.000; O -1.133 1.355 -0.926; C -0.338 2.166 -1.719; C -1.174 3.272 -2.331; C 0.750 2.732 -0.829; N 1.496 1.625 -0.166; C 2.055 2.141 1.083; C 2.627 1.258 -1.033; H 0.130 1.584 -2.529; H -0.580 3.911 -2.988; H -1.981 2.830 -2.916; H -1.622 3.891 -1.549; H 0.264 3.324 -0.050; H 1.460 3.379 -1.358; H 2.615 1.361 1.595; H 1.254 2.483 1.732; H 2.726 2.986 0.885; H 3.266 2.134 -1.196; H 2.250 0.864 -1.970; H 3.218 0.479 -0.554; O -1.491 -1.318 -0.129; C -2.628 -0.797 0.466; C -3.729 -1.838 0.479; C -2.249 -0.385 1.874; N -1.102 0.567 1.838; C -1.648 1.931 1.764; C -0.380 0.455 3.105; H -2.984 0.091 -0.082; H -3.419 -2.717 1.049; H -3.936 -2.155 -0.544; H -4.652 -1.444 0.913; H -3.074 0.066 2.439; H -1.923 -1.283 2.404; H -0.833 2.653 1.779; H -2.297 2.115 2.627; H -2.187 2.054 0.830; H -1.042 0.689 3.948; H -0.010 -0.559 3.230; H 0.462 1.143 3.119; O 0.686 -0.619 -1.767; C 0.921 -1.983 -1.726; C 1.556 -2.439 -3.025; C 1.839 -2.244 -0.548; N 1.234 -1.701 0.701; C 2.319 -1.393 1.632; C 0.422 -2.766 1.312; H -0.018 -2.539 -1.576; H 0.897 -2.185 -3.855; H 2.512 -1.932 -3.183; H 1.725 -3.519 -3.034; H 2.771 -1.706 -0.732; H 2.078 -3.304 -0.402; H 1.915 -1.000 2.563; H 2.981 -0.651 1.194; H 2.904 -2.294 1.854; H -0.399 -3.018 0.649; H 0.000 -2.412 2.251; H 1.054 -3.639 1.515"}}, {"species": "H2O", "name": "water", "formula": "H2O", "smiles": "O", "spin": "singlet"}, {"species": "Ir(OH)(dmap)2", "name": "bis(1-dimethylamino-2-propoxo)(hydroxo)iridium", "formula": "C10H25IrN2O3", "spin": "singlet", "spins_tried": ["singlet", "triplet", "quintet"], "starts_relaxed": {"by the learned potential": 46, "by DFT, until clearly higher": 6}, "in_PBE0-D3(BJ)": {"bonds_to_the_centre": [{"ligand": "OH", "count": 1, "distances_Å": {"Ir–O": 1.987}, "bond_order": 0.68, "relaxed_force_constant_N_per_m": 277, "ligand's_intrinsic_charge_e": -0.51}, {"ligand": "dmap", "count": 1, "binds": "by 2 of its 2 possible donor atoms", "distances_Å": {"Ir–O": 1.931, "Ir–N": 2.084}, "sum_of_those_bonds'_orders": 1.06, "ligand's_intrinsic_charge_e": -0.25}, {"ligand": "dmap", "count": 1, "binds": "by 2 of its 2 possible donor atoms", "distances_Å": {"Ir–O": 2.007, "Ir–N": 2.088}, "sum_of_those_bonds'_orders": 0.99, "ligand's_intrinsic_charge_e": -0.25}], "angles_degrees": {"N–Ir–N": [177], "N–Ir–O": [84, 85, 89, 94, 95], "O–Ir–O": [76, 136, 148]}, "centre's_charge_e": {"intrinsic": 1.0, "Bader": 1.27}, "dipole_moment_D": 2.32, "highest_filled_level_eV": -4.84, "orbital_gap_eV": 4.3, "zero_point_energy_kJ_per_mol": 952.7, "entropy_at_298_K_J_per_mol_K": 575, "strongest_harmonic_infrared_bands_[cm⁻¹,km/mol]": [[581, 113], [670, 89], [965, 108], [3023, 170], [3033, 186]], "atoms_Å": "Ir 0.000 0.000 0.000; O -0.644 -1.449 1.198; H -0.996 -0.971 1.959; O 0.722 0.113 -1.788; C -0.216 0.233 -2.831; C 0.249 -0.549 -4.042; C -1.567 -0.263 -2.346; N -1.829 0.225 -0.974; C -2.929 -0.536 -0.373; C -2.187 1.651 -0.985; H -0.293 1.294 -3.113; H 1.219 -0.177 -4.373; H -0.456 -0.458 -4.872; H 0.356 -1.605 -3.787; H -2.385 0.033 -3.015; H -1.538 -1.354 -2.290; H -3.124 -0.141 0.622; H -3.828 -0.442 -0.992; H -2.632 -1.576 -0.271; H -2.274 1.990 0.045; H -1.401 2.225 -1.472; H -3.133 1.799 -1.519; O -0.569 0.974 1.661; C 0.561 1.443 2.324; C 0.195 1.868 3.732; C 1.610 0.344 2.335; N 1.859 -0.119 0.944; C 2.843 0.748 0.284; C 2.363 -1.499 0.951; H 0.980 2.322 1.799; H 1.051 2.301 4.255; H -0.172 1.012 4.303; H -0.599 2.614 3.693; H 1.210 -0.506 2.888; H 2.556 0.657 2.792; H 2.517 1.784 0.343; H 3.819 0.646 0.772; H 2.915 0.466 -0.764; H 3.279 -1.564 1.550; H 1.586 -2.142 1.358; H 2.578 -1.796 -0.074"}}, {"species": "Hdmap", "name": "1-dimethylamino-2-propanol", "formula": "C5H13NO", "smiles": "C[C@H](O)CN(C)C", "spin": "singlet"}], "run_times": ["search over shapes, conformers and spins, with the learned potential OrbMol-v2, 4 runs (3 to 58 atoms): 13 to 428 s each on 4 vCPUs (AMD EPYC, Intel Xeon).", "PBE0-D3(BJ) relaxations and vibrations, in the DFT code (58 atoms): 2,161 s on 32 vCPUs (AMD EPYC).", "single points in four functionals, with PBE0's charges and bond orders, in the DFT code, 2 runs (58 to 61 atoms): 677 to 711 s each on 32 vCPUs (AMD EPYC).", "PBE0-D3(BJ) relaxations and vibrations, in the DFT code (3 atoms): 7 s on 4 vCPUs (AMD EPYC).", "single points in four functionals, with PBE0's charges and bond orders, in the DFT code (3 atoms): 13 s on 4 vCPUs (AMD EPYC).", "PBE0-D3(BJ) relaxations and vibrations, in the DFT code (41 atoms): 2,716 s on 16 vCPUs (AMD EPYC).", "single points in four functionals, with PBE0's charges and bond orders, in the DFT code (41 atoms): 1,134 s on 16 vCPUs (AMD EPYC).", "PBE0-D3(BJ) relaxations and vibrations, in the DFT code (20 atoms): 37 s on 8 vCPUs (AMD EPYC).", "single points in four functionals, with PBE0's charges and bond orders, in the DFT code (20 atoms): 79 s on 8 vCPUs (AMD EPYC).", "PBE0 single points without and with spin–orbit coupling, in the DFT code, 2 runs (58 to 61 atoms): 61 to 70 s each on 32 vCPUs (AMD EPYC).", "PBE0 single points without and with spin–orbit coupling, in the DFT code, 2 runs (3 to 20 atoms): 3 to 7 s each on 4 vCPUs (AMD EPYC).", "PBE0 single points without and with spin–orbit coupling, in the DFT code (41 atoms): 84 s on 16 vCPUs (AMD EPYC).", "search for the saddle point, with the learned potential OrbMol-v2 (61 atoms): 2,981 s on 4 vCPUs (AMD EPYC).", "PBE0-D3(BJ) saddle search and vibrations, in the DFT code (61 atoms): 589 s on 32 vCPUs (AMD EPYC)."]}